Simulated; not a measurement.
{"formula": "Cu(BF4)2", "space_group": "C2/m", "property": "relaxed structure and formation energy", "method": {"name": "r²SCAN+U+rVV10 (U = 3 eV on Cu)", "program": "dft", "known_error": "On oxides, oxysalts and halides of mono- and divalent Cu in our tests, each left out of the fit of its elements' energies, it missed measured formation enthalpies by 0.02 eV per atom on average. Its competing phases and elements may have used one too. Put on one zero, their energies agreed within 0.13 meV per atom in nine of ten, but about one magnetic run in fifty ended in another state."}, "notes": ["The hull is built from a list of measured and predicted phases of these elements, in the same method. Most of those were relaxed by a learned potential and then loosely by DFT, which in a few left the potential's cell as it was.", "The energies of the metals with a U, and of O₂, F₂ and Cl₂, each have a shift that is fitted to measured formation enthalpies.", "A label such as F1 counts that element's sites, in the structure's order.", "The formation energy is relative to Cu's fitted energy, α-rhombohedral B and F₂'s fitted energy.", "Our list of phases has no other structure of this formula, so none was compared.", "In our tests on five chlorides and bromides, the gap in r²SCAN with a U was up to 1.5 eV too narrow. We have tested no fluoride, whose gap may be several eV too narrow.", "r²SCAN+U+rVV10 can choose the wrong magnetic order, or give one to a crystal that really has none."], "caution": "Some of these results are doubtful; see the notes after them.", "structure": {"cell": {"a": 9.059, "b": 5.769, "c": 4.824, "beta": 97.07}, "sites": [["Cu", "2a", 0, 0, 0], ["B", "4i", 0.2004, 0, 0.6726], ["F", "4i", 0.1615, 0, 0.3863], ["F", "4i", 0.3475, 0, 0.7492], ["F", "8j", 0.1262, 0.1927, 0.7941]], "relaxed_in": "r²SCAN+U+rVV10 (U = 3 eV on Cu)", "before_relaxation": {"source": "a calculated one from the Alexandria database", "space_group": "C2/m", "cell": {"a": 8.568, "b": 7.305, "c": 4.841, "beta": 93.45}, "sites": [["Cu", "2a", 0, 0, 0], ["B", "4i", 0.222, 0, 0.6614], ["F", "4i", 0.1871, 0, 0.378], ["F", "4i", 0.3751, 0, 0.7408], ["F", "8j", 0.1373, 0.1544, 0.7883]]}}, "values": {"formation_energy_eV_per_atom": -2.672, "energy_above_hull_meV_per_atom": 42, "band_gap_eV": 3.08, "gap_is_direct": true, "least_direct_gap_eV": 3.08, "density_g_per_cm3": 3.15, "volume_Å3_per_atom": 11.37, "magnetic_order": "ferromagnetic", "kind_of_order_is_decided_in_this_method": false, "net_moment_μB_per_formula_unit": 1.0, "dimensions_of_bonding": 1, "is_polar": false, "nearest_neighbours_Å": {"B–F": 1.34, "Cu–F": 1.95}, "neighbours": {"Cu": "6 F (4 at 1.95 and 2 at 2.22 Å) [CuF₆ octahedron, uneven bonds, angles 69 to 111°]", "B": "4 F (1 at 1.34, 1 at 1.38 and 2 at 1.46 Å)", "F1": "1 B at 1.38 Å and 1 Cu at 2.22 Å (B–F–Cu 154°)", "F2": "1 B at 1.34 Å", "F3": "1 B at 1.46 Å and 1 Cu at 1.95 Å (B–F–Cu 96°)"}, "lowest_mixture_of_other_formulas": [{"formula": "Cu(BF4)F", "space_group": "C2/c", "share_of_atoms": 0.636, "formation_energy_eV_per_atom": -2.555, "structure_is_from": "Alexandria"}, {"formula": "BF3", "space_group": "P2_1/c", "share_of_atoms": 0.364, "formation_energy_eV_per_atom": -2.993, "structure_is_from": "the Materials Project"}], "energy_above_that_mixture_meV_per_atom": 42}, "notes_on_the_results": {"notes": ["DFT reaches this structure both by itself and after a learned potential has taken the relaxation's first steps. No distortion of lower symmetry was looked for, except any that an order of spins or orbitals brings, so the crystal may be unstable against one.", "The lowest orders that were compared lie within 1 meV per magnetic atom of each other, so in this method the crystal would order only below about 10 K, if at all, unless other pairs of spins couple more strongly.", "The crystal's relaxation moved far from the starting structure.", "The strongest bonds, judged by their lengths, form chains, and the shortest contact between those is F–F at 2.82 Å.", "The magnetic order is undecided, since the lowest states are too close to rank with confidence.", "Occupations of the d shells' natural orbitals, out of 1 for each spin, with U = 3 eV on Cu: Cu, majority 1.00 × 3, 0.99 × 2 and minority 1.00 × 3, 0.99, 0.20.", "The electrons with a U may settle in several states, and this is the lowest that a search found in this cell.", "The band gap is direct, at the zone-boundary point k = (0.5, 0.5, 0). Both edges of the gap belong to the minority spin. The valence bands are as high at Γ, to within 0.01 eV. Here k is in the reciprocal axes of the conventional cell."]}, "run_times": {"relaxation_and_ground_state": ["The learned potential PET-MAD, first guess at the structure, which DFT may not use (11 atoms): 16 s on 4 vCPUs (AMD EPYC).", "r²SCAN+U+rVV10 single point, 11 runs (11 atoms): from 6 s (80 k-points, light settings) to 16 s (64 k-points, spin-polarised) on 4 vCPUs (AMD EPYC), summing to 2.0 min.", "r²SCAN+U+rVV10 single point, 11 runs (spin-polarised, light settings): from 7 s (22 atoms, 40 k-points) to 13 s (22 atoms, 98 k-points) on 16 vCPUs (AMD EPYC), summing to 1.9 min.", "r²SCAN+U+rVV10 search for the lowest filling of the orbitals, 3 runs (11 atoms, spin-polarised, light settings): from 13 s (3×3×3 k-mesh) to 34 s (16 k-points) on 4 vCPUs (AMD EPYC), summing to 81 s.", "r²SCAN+U+rVV10 relaxation, 9 runs (spin-polarised): from 8 s (11 atoms, 50 k-points, 2 steps) to 28 s (22 atoms, 32 k-points, 12 steps) on 16 vCPUs (AMD EPYC), summing to 2.5 min.", "r²SCAN+U+rVV10 single point with band energies, 2 runs (11 atoms, 320 k-points, spin-polarised): 16 s (bands at 59 k-points) and 23 s (bands at 143 k-points) on 16 vCPUs (AMD EPYC).", "Together these used 95 vCPU-minutes."]}}